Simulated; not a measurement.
{"formula": "Ba3Ge6O9N4", "space_group": "P3", "property": "piezoelectric response", "method": {"name": "r²SCAN, from the Berry phases and stresses of strained cells, the Born charges and the vibrations at Γ, at 0 K", "program": "dft", "known_error": "In our tests of r²SCAN on three crystals like wurtzite, d₃₃ was 2 to 20% from the measured one, and a soft crystal's coefficients, or those whose electrons' and atoms' parts largely cancel, can be much further off."}, "notes": ["The coefficients are the independent ones of one domain, in Voigt's notation, with x along a and y in the plane of a and b. e is for a held strain, and d for a free crystal. Both change sign in the inverted crystal.", "The remaining notes are on the crystal's structure and ground state.", "The gap in r²SCAN is typically 20 to 30% too narrow, by our tests."], "values": {"largest_longitudinal_e_C_per_m2": 0.25, "largest_longitudinal_d_pC_per_N": 4.0, "largest_shear_d_pC_per_N": 6.7, "size_of_hydrostatic_d_pC_per_N": 0.3, "largest_longitudinal_g_mV_m_per_N": 45.6, "largest_thickness_coupling_k2_percent": 0.5, "largest_shear_thickness_coupling_k2_percent": 1.5, "largest_clamped_film_e31f_C_per_m2": 0.34, "largest_harvesting_figure_GPa": 1.2, "e_C_per_m2": {"e11": -0.04, "e14": 0.06, "e15": 0.24, "e22": 0.0, "e31": 0.18, "e33": -0.21}, "d_pC_per_N": {"d11": 0.4, "d14": 1.7, "d15": 6.5, "d22": 0.6, "d31": 1.8, "d33": -4.0}, "elastic_constants_GPa": {"C11": 154, "C12": 51.3, "C13": 48.0, "C33": 95.6, "C44": 39.5, "C14": 5.7, "C15": -13.8}}, "structure": {"cell": {"a": 7.54, "c": 6.974}, "sites": [["Ba", "1a", 0, 0, 0], ["Ba", "1b", "1/3", "2/3", 0.1364], ["Ba", "1c", "2/3", "1/3", 0.1728], ["Ge", "3d", 0.037, 0.7818, 0.4745], ["Ge", "3d", 0.4456, 0.0672, 0.6996], ["O", "3d", 0.0043, 0.3745, 0.9327], ["O", "3d", 0.1165, 0.42, 0.5178], ["O", "3d", 0.2935, 0.2886, 0.2378], ["N", "1a", 0, 0, 0.5334], ["N", "3d", 0.4197, 0.2936, 0.6432]], "relaxed_in": "r²SCAN", "starting_structure": "a guess, made by putting other elements into another crystal's structure, and relaxing or resizing it with learned potentials"}, "ground_state": {"method": "r²SCAN", "program": "dft", "energy_above_hull_meV_per_atom": 1, "magnetic_order": "none"}, "notes_on_the_results": {"notes": ["The longitudinal e is largest in size along (x, y, z) = (−0.87, 0.00, 0.49), at +0.25 C/m². Of that, +0.14 comes from the electrons with the atoms held, and +0.11 from the atoms' shifts, to which the vibration at 64 cm⁻¹ (46% Ba, 27% Ge, 16% N and 12% O, by kinetic energy) gives +0.17.", "A plate's most nearly longitudinal thickness vibration has a coupling k² of up to 0.5%, with the plate's normal along c. Along it, the static permittivity with the cell held is 9.7, and the stiffness against stretching is 96 GPa. A shear thickness vibration's k² is up to 1.5%, with the normal along (x, y, z) = (0.60, 0.80, −0.02). Its motion is along (x, y, z) = (−0.09, −0.07, 0.99), with an e of 0.24 C/m² in size and a stiffness at zero field of 38.0 GPa. The static permittivity along that normal is 11.2.", "In a film that its substrate holds in the plane, the transverse coefficient e₃₁,f, which is the charge on its faces for a stretch in the plane, is up to 0.34 C/m² in size, with the film's normal along (x, y, z) = (−0.56, −0.56, 0.61). With that normal, e₃₁,f is −0.34 C/m² for a stretch along (x, y, z) = (0.33, 0.52, 0.79), against +0.04 for one across that. Of the −0.34, −0.03 comes from the electrons with the atoms held, and −0.31 from the atoms' shifts, to which the vibration at 64 cm⁻¹ (46% Ba, 27% Ge, 16% N and 12% O, by kinetic energy) gives −0.19. The harvesting figure e₃₁,f²/ε is up to 1.2 GPa, with the normal along (x, y, z) = (−0.56, −0.56, 0.62), where the film's relative permittivity is 10.7.", "In size, the largest longitudinal d is 4.0 pC/N, along c. The largest voltage coefficient g of a plate with electrodes on its faces, which is d over the free crystal's permittivity, both along its normal, is 45.6 mV m/N, along c. The largest shear coefficient of any cut is 6.7 pC/N in size, with the field along (x, y, z) = (0.30, 0.96, 0.00), and the shear in a plane that contains the field. The hydrostatic coefficient, which is the polarisation that an equal pressure on all sides gives, is 0.3 pC/N in size. For a field along the polar axis, in whichever sense gives the larger result, the least of the three principal strain coefficients is −1.8 pC/N."]}, "run_times": {"this_property": ["r²SCAN DFPT Γ-point phonons, permittivity and Born charges with their ground state (22 atoms, 36 k-points, further k-points of its own for the field's response): 44 s on 16 vCPUs (AMD EPYC).", "r²SCAN single point with Berry-phase polarisation (22 atoms, 4×4×4 k-mesh): 73 s on 4 vCPUs (Intel Xeon).", "r²SCAN single point with Berry-phase polarisation, 4 runs (22 atoms, 4×4×4 k-mesh): 10 to 33 s each on 16 vCPUs, summing to 85 s.", "Together these used 39 vCPU-minutes."]}}